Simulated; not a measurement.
{"formula": "SrPtAuIn", "space_group": "R3m", "property": "relaxed structure and formation energy", "method": {"name": "r²SCAN", "program": "our DFT code", "known_error": "On alloys and other crystals with few anions or none in our tests, it missed measured formation enthalpies by 0.05 eV per atom and volumes by 1.5% on average. Its competing phases and elements may have used any of our builds. Put on one zero, their energies agreed within 0.13 meV per atom in nine of ten, but about one magnetic run in fifty ended in another state."}, "notes": ["A learned potential took the relaxation's first steps, and DFT finished it. No distortion of lower symmetry was looked for, except any that an order of spins or orbitals brings, so the crystal may be unstable against one.", "The values with spin–orbit coupling rest on a further run, with no atom moved. All the others leave it out. In our tests on six compounds, our DFT code and VASP differed by 0.01 eV per atom on average in the coupling's effect on the formation energy.", "The hull is built from a list of measured and predicted phases of these elements, in the same method. Most of those were relaxed by a learned potential and then loosely by DFT, which in a few left the potential's cell as it was.", "In our tests the cohesive energies of 22 transition metals missed by 0.4 eV per atom on average, and a compound carries its elements' errors in proportion.", "The states at the Fermi level are averaged over about 0.1 eV.", "The formation energy is relative to fcc Sr (ferromagnetic in r²SCAN, unlike the real metal; the moments lower that metal by about 8 meV per Sr atom), fcc Pt, fcc Au and tetragonal In.", "Our list of phases has no other structure of this formula, so none was compared."], "values": {"formation_energy_eV_per_atom": -0.72, "energy_above_hull_meV_per_atom": 85, "cohesive_energy_eV_per_atom": 4.04, "band_gap_eV": 0.0, "states_at_fermi_level_per_eV_per_atom": 0.43, "unenhanced_sommerfeld_coefficient_mJ_per_K2_per_mol_of_atoms": 1.01, "density_g_per_cm3": 10.01, "volume_Å3_per_atom": 24.64, "magnetic_order": "none", "formation_energy_with_spin_orbit_eV_per_atom": -0.7, "band_gap_with_spin_orbit_eV": 0.0, "states_at_fermi_level_with_spin_orbit_per_eV_per_atom": 0.44, "dimensions_of_bonding": 3, "is_polar": true, "nearest_neighbours_Å": {"Pt–In": 2.71, "Au–In": 2.83, "Sr–Pt": 3.12}, "neighbours": {"Sr": "4 Pt (1 at 3.12 and 3 at 3.41 Å), 4 Au (1 at 3.22 and 3 at 3.35 Å) and 3 In at 3.59 Å", "Pt": "3 In at 2.71 Å, 3 Au at 2.92 Å and 4 Sr (1 at 3.12 and 3 at 3.41 Å)", "Au": "3 In at 2.83 Å, 3 Pt at 2.92 Å and 4 Sr (1 at 3.22 and 3 at 3.35 Å)", "In": "3 Pt at 2.71 Å, 3 Au at 2.83 Å and 3 Sr at 3.59 Å"}, "lowest_mixture_of_other_formulas": [{"formula": "SrPt2In2", "space_group": "P2_1/m", "share_of_atoms": 0.625, "formation_energy_eV_per_atom": -0.813, "structure_is_from": "Alexandria"}, {"formula": "SrAu2", "space_group": "Imma", "share_of_atoms": 0.375, "formation_energy_eV_per_atom": -0.793, "structure_is_from": "the Materials Project"}], "energy_above_that_mixture_meV_per_atom": 85}, "structure": {"cell": {"a": 4.675, "c": 15.621}, "sites": [["Sr", "3a", 0, 0, 0], ["Pt", "3a", 0, 0, 0.1995], ["Au", "3a", 0, 0, 0.7942], ["In", "3a", 0, 0, 0.5152]], "relaxed_in": "r²SCAN", "before_relaxation": {"source": "a calculated one from the Alexandria database", "space_group": "R3m", "cell": {"a": 4.726, "c": 15.567}, "sites": [["Sr", "3a", 0, 0, 0], ["Pt", "3a", 0, 0, 0.2007], ["Au", "3a", 0, 0, 0.7927], ["In", "3a", 0, 0, 0.5176]]}}, "notes_on_the_results": {"notes": ["No lower state came from starting with parallel or opposed spins."]}, "run_times": {"relaxation_and_ground_state": ["The learned potential PET-MAD, first guess at the structure, which DFT may not use (4 atoms): 13 s on 4 vCPUs (AMD EPYC).", "Our DFT code, r²SCAN single point, 7 runs: from 7 s (4 atoms, 432 k-points, light settings) to 20 s (8 atoms, 200 k-points, spin-polarised, light settings) on 4 vCPUs, summing to 75 s.", "Our DFT code, r²SCAN single point, 2 runs (8 atoms, spin-polarised, light settings): 9 s (200 k-points) and 14 s (216 k-points) on 16 vCPUs (AMD EPYC).", "Our DFT code, r²SCAN relaxation (4 atoms, 448 k-points, 5 steps): 14 s on 4 vCPUs (AMD EPYC).", "Our DFT code, r²SCAN relaxation (4 atoms, 2,560 k-points, 5 steps): 15 s on 16 vCPUs (AMD EPYC).", "Our DFT code, r²SCAN single point with band energies (4 atoms, 675 k-points, bands at 208 k-points): 26 s on 4 vCPUs (AMD EPYC).", "Our DFT code, r²SCAN single point with density of states (4 atoms, 1,600 k-points): 26 s on 4 vCPUs (AMD EPYC).", "Our DFT code, r²SCAN+SOC single point with density of states (4 atoms, 1,600 k-points): 20 s on 16 vCPUs (AMD EPYC).", "Together these used 26 vCPU-minutes."]}}